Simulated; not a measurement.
{"formula": "Na3NbF8", "space_group": "C2/c", "property": "refractive index and optical absorption", "method": {"name": "r²SCAN by independent particles, moved to HSE06's gap, without excitons, local fields, phonons or spin–orbit coupling", "program": "dft", "known_error": "In our tests on 54 crystals with direct gaps over 1.2 eV, it missed the refractive index measured below the gap by 3% on average, while Abbe numbers were about a quarter too high, and absorption near the edge was often only half the measured."}, "notes": ["The onsets share the error of HSE06's gap. We have no test on such crystals, and in our tests on other compounds of early transition metals HSE06 was usually wider than the measured gap, mostly an edge of absorption, by 0.4 to 1.0 eV.", "Coordinates of k are in the reciprocal axes of the conventional cell.", "The remaining notes are on the crystal's structure and ground state.", "The gap of a halide in r²SCAN is typically 25 to 35% too narrow, by our tests."], "structure": {"cell": {"a": 11.506, "b": 5.34, "c": 11.068, "beta": 120.8}, "sites": [["Na", "4c", 0.25, 0.25, 0], ["Na", "8f", 0.1354, 0.2425, 0.6008], ["Nb", "4e", 0, 0.3165, 0.25], ["F", "8f", 0.0573, 0.4605, 0.9173], ["F", "8f", 0.0619, 0.1287, 0.1384], ["F", "8f", 0.1564, 0.1105, 0.3912], ["F", "8f", 0.1683, 0.4871, 0.7861]], "relaxed_in": "r²SCAN", "starting_structure": "a guess, made by putting other elements into another crystal's structure, and relaxing or resizing it with learned potentials"}, "values": {"refractive_index_at_long_wavelengths": 1.5, "electronic_permittivity": 2.25, "refractive_index_at_589_nm": 1.51, "refractive_index_at_589_nm_by_polarisation": {"along b": 1.49, "at 49° from a": 1.52, "at 18° from c": 1.53}, "birefringence_at_long_wavelengths": 0.033, "birefringence_at_589_nm": 0.034, "abbe_number": 62, "onset_of_direct_absorption_at_1_per_μm_eV": 6.6, "onset_above_band_gap_eV": 0.35, "onset_of_direct_absorption_at_10_per_μm_eV": 7.34, "direct_absorption_at_589_nm_per_μm": 0, "efficiency_of_an_ideal_solar_cell_0.5_μm_thick_by_direct_absorption_percent": 0.0}, "ground_state": {"method": "r²SCAN", "program": "dft", "energy_above_hull_meV_per_atom": 0, "magnetic_order": "none"}, "notes_on_the_results": {"notes": ["Every transition is moved up by 1.54 eV, which makes the least direct gap 6.30 eV, as in HSE06. The band gap in HSE06 is 6.25 eV, and without phonons nothing is absorbed between the two.", "The transition across r²SCAN's least direct gap, at the zone-boundary point k = (1, 0, 0), is forbidden or nearly so: its Kane energy 2|p|²/m is under 0.01 eV. No transition at that point up to 3.0 eV higher has a mean Kane energy of 1 eV.", "Direct absorption that is under 1 per μm, but can still matter in a thick piece, begins at the least direct gap of 6.30 eV.", "Some polarisation reaches 1 per μm at 6.51 eV, and at 6.89 eV all of them do, a spread of 0.38 eV. The first polarisation lies nearly perpendicular to the bc plane and the last along b, 90° apart. In between, the strongest absorption falls back to 1.4 per μm, at 6.67 eV.", "Up to 13 eV, the mean ε₂, smoothed by 0.1 eV, has 5 peaks, of which the lowest in energy and the most prominent are 1.5 at 8.0 eV, 3.6 at 10.4 eV, 3.8 at 11.0 eV and 3.1 at 11.8 eV."]}, "run_times": {"this_property": ["HSE06 single point with band energies (24 atoms, 24 k-points, bands at 3 k-points): 26 s on 16 vCPUs (Intel Xeon).", "r²SCAN single point with independent-particle optics (24 atoms, 72 k-points, 36-point k-mesh for the optics, 172 bands, k·p interpolation between the k-points): 60 s on 4 vCPUs (Intel Xeon).", "r²SCAN single point with independent-particle optics (24 atoms, 72 k-points, 1 k-point for the optics, 53 empty bands): 28 s on 4 vCPUs (Intel Xeon).", "Together these used 13 vCPU-minutes."]}}